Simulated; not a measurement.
{"property": "formation energy and charge levels of a defect in a 2D semiconductor or insulator", "host": "monolayer SnS₂ (1T)", "formula": "SnS2", "defect": "As on a site of S", "symbol": "As_S", "series": ["Atoms on a site of S, in monolayer SnS₂, with what is put in changing", "Monolayers with As on the site of an anion, with the host changing"], "method": "Plane-wave PAW DFT in our DFT code, on a free-standing monolayer that repeats only in its plane, with no symmetry and no vibrations. r²SCAN+rVV10 made 68 rough relaxations in a cell of 36 sites at one k-point, from different sites, remade bonds, random moves and net spins, and from the lowest neutral shapes among 120 relaxations in the learned potential PET-MAD and in another. r²SCAN+rVV10 relaxed the lowest few at each charge in the main cell of 108 sites at Γ, and HSE06, which has no dispersion here, relaxed the lowest few of those, and each charge's shape at the next. r²SCAN+rVV10 also tried HSE06's lowest. rev-vdW-DF2 relaxed only r²SCAN+rVV10's lowest, or failing that HSE06's. Each of these three functionals has its own lattice, which is held. Forces were brought under 0.025 eV/Å. The charges from −2 to +2 were tried. The screened hybrid is a single point on HSE06's structure. It is r²SCAN with a share of exact exchange that follows the sheet's calculated screening, from 13% at short range to 100% at long range. Spin–orbit coupling is only in the values that name it, which are single points with any moment along the normal. Each listed charge's lowest state in the main cell was tested by our DFT code's search for lower electronic states. A charged cell is corrected to a lone defect by our own form of the dielectric-slab correction (after Komsa and others, Phys. Rev. X 4, 031044), with r²SCAN+rVV10's static polarisabilities and the far atoms' potentials.", "lab_check_and_known_error": "This kind missed its lab check for levels, sites and ionisation energies, and passed it for the type of doping. The levels were measured by tunnelling in Mo and W dichalcogenides on substrates, while these sheets are free, and are themselves uncertain by 0.1 to 0.35 eV. With spin–orbit shifts added, HSE06's one-electron levels missed 21 measured depths by 0.30 eV on average (14% of the gap, against a mark of 10%), mostly by being shallower, and ordered 87% of clearly different pairs rightly. Its charge transition levels missed 12 by 0.29 eV (15%), the screened hybrid's by 0.27 (14%), and both ordered only 55% rightly. HSE06 had the measured type of doping in 24 of 26 cases, and the site, shape or spin in 10 of 14, some of them measured on thicker crystals, and two hosts' ionisation energies missed by 3% on average. Before doubtful measurements were set aside those were 25 of 29, 10 of 15 and, for three hosts, 6%. No formation energy was checked against a measurement. In r²SCAN+rVV10, and mostly in Mo and W dichalcogenides, a cell about twice as large moved formation energies and levels by 0.02 eV on average (under 1% of the mean energy or gap), though a shallow carrier's can move by 0.2. In that functional VASP repeated 49 formation energies to 0.02 eV on average (0.7% of their mean size), and 99 levels to under 0.01 eV (0.3% of the gap). In 59 cases from across this kind, a search with three times the starts found an HSE06 state that was over 0.1 eV lower (4% of a typical gap) at 10 of 195 charges, by up to 0.85 eV, though at none in a Mo or W dichalcogenide.", "definitions": "A defect counts as named while its guests stay near their sites and no other atom leaves its own by most of a bond. Other defects of the same atoms, such as swaps, weren't searched in full. Charge transition levels are thermodynamic, between the lowest shapes and spins found at each charge, and include the weakly screened energy of charging a sheet in vacuum. Of the band gaps, only the screened hybrid's and G₀W₀'s have that energy too, so a level just beyond another method's edge (a negative depth) can be inside a free sheet's gap. The screened hybrid's depths can be a few tenths of an eV too large, as its gap is mostly wider than G₀W₀'s and lacks spin–orbit coupling. A substrate or a dielectric would narrow the gap, and make donors and acceptors shallower. A carrier spreads over the cell if its mean weight on the outer half of the atoms is over 60% of that on all. A charge that is only such a carrier isn't counted, and a method that doesn't hold a charge has no value for its levels. A defect that is positive at mid-gap acts as a donor, and one that is negative as an acceptor, while a neutral one may still be a deep trap. There two charges are given where a level lies within 0.1 eV, and a neutral defect's spread carrier counts as given up. The screening length is 2π times the in-plane polarisability. One-electron levels are Kohn–Sham eigenvalues above that method's valence band, aligned by the far atoms with no charge correction. They're among the ten bands on either side of the last filled one, less those that spread over the cell. Without spin or spin–orbit coupling each holds two electrons. HSE06's solid reservoirs have r²SCAN+rVV10's cells, which are scaled to its own minimum unless they hold layers, chains or molecules. In a limit that is rich in one of the host's elements, the monolayer sets the other's, and no further compound is considered. A method in which the monolayer is unstable against its elements has no such limits. Heights count from the bent sheet, and nearest atoms are in Å from the defect's middle, with z along the normal. Moments are Hirshfeld's. A small v is a vacancy.", "notes": ["At the charge +1 the atoms ended as another defect than HSE06's, or didn't settle, in rev-vdW-DF2, so those values are left out.", "At the charge -2, r²SCAN+rVV10 didn't hold a further electron at the defect.", "The charge +3 wasn't tried, and may be stable too.", "In HSE06 the charge +2 isn't listed as stable, since it's the lowest only at Fermi levels where the perfect sheet itself traps carriers, or within 0.05 eV of those.", "In the screened hybrid the charge +2 is stable over less than 0.15 eV, which is within the method's error."], "host_values": {"lattice_constants_Å": {"HSE06": [3.66], "r²SCAN+rVV10": [3.655], "rev-vdW-DF2": [3.683]}, "bonds_in_HSE06_Å": {"Sn–S": [2.56]}, "band_gap_eV": {"HSE06": 2.52, "screened hybrid": 3.58, "r²SCAN+rVV10": 1.95, "rev-vdW-DF2": 1.48, "r²SCAN+rVV10 with spin–orbit coupling": 1.96, "G₀W₀ from r²SCAN, on HSE06's structure": 3.38}, "valence_band_from_the_vacuum_eV": {"HSE06": -7.44, "screened hybrid": -8.03, "r²SCAN+rVV10": -7.11, "rev-vdW-DF2": -6.95, "r²SCAN+rVV10 with spin–orbit coupling": -7.11}, "static_screening_length_in_r²SCAN+rVV10_Å": 46.2, "carriers_trapped_by_the_perfect_sheet": {"about": "In the same cells and methods, the sheet with no defect was searched for a pair of holes or of electrons that traps itself, from joined atoms and broken bonds, and in HSE06 for a single carrier, from a few distortions. A positive depth means that they are lower trapped than in the band, and a negative one that the state is metastable. No barrier to trapping was calculated, and none of this was checked against a measurement.", "states": [{"carriers": "two holes", "structure_in_HSE06": "Of the host's atoms, these have drawn together: S–S from 3.66 to 2.11 Å. Of the host's atoms, these have drawn apart: S–Sn from 2.56 to 3.73 Å and S–Sn from 2.56 to 3.74 Å. The sheet bends by 0.2 Å across the cell.", "transition": "(+2/0)", "above_the_valence_band_eV": {"HSE06": 0.08, "screened hybrid": 0.51, "r²SCAN+rVV10": -0.37}}]}, "formation_energy_eV_per_formula_unit": {"HSE06": -1.36, "r²SCAN+rVV10": -1.38, "rev-vdW-DF2": -1.11}}, "formation_energy_when_neutral_eV": {"from solid As (R-3m) and α-S": {"HSE06": 2.24, "r²SCAN+rVV10": 2.29, "rev-vdW-DF2": 2.07}, "on the two limits": "They are lower bounds, since a guest's own compounds with the host's elements may form first, which can raise them by several eV.", "Sn-rich, with As from solid As (R-3m)": {"HSE06": 1.56, "r²SCAN+rVV10": 1.6, "rev-vdW-DF2": 1.51}, "S-rich, with As from solid As (R-3m)": {"HSE06": 2.24, "r²SCAN+rVV10": 2.29, "rev-vdW-DF2": 2.07}}, "charge_with_the_Fermi_level_at_mid_gap": {"HSE06": "+1 or -1", "screened hybrid": "+1 or 0 or -1", "r²SCAN+rVV10": "0 or -1"}, "charges_stable_within_the_gap": {"HSE06": [1, -1], "screened hybrid": [2, 1, 0, -1]}, "charge_transition_levels": [{"transition": "(+2/+1)", "caution": "Some of these results are doubtful; see the notes after them.", "from_the_vacuum_eV": {"HSE06": -7.37, "screened hybrid": -7.42, "r²SCAN+rVV10": -7.39, "r²SCAN+rVV10 with spin–orbit coupling": -7.39}, "above_the_valence_band_eV": {"HSE06": 0.08, "screened hybrid": 0.6, "r²SCAN+rVV10": -0.28, "r²SCAN+rVV10 with spin–orbit coupling": -0.28}, "below_the_conduction_band_eV": {"HSE06": 2.45, "screened hybrid": 2.98, "r²SCAN+rVV10": 2.23, "r²SCAN+rVV10 with spin–orbit coupling": 2.24}, "notes_on_the_results": {"caution": ["In HSE06 and the screened hybrid the perfect sheet's own level for trapped holes is deeper than this one or within 0.2 eV of it, so in this step the defect holds them little better, if at all. At the charge +2 the same atoms were 0.2 eV lower as another defect, in HSE06, which isn't counted."]}}, {"transition": "(+1/0)", "from_the_vacuum_eV": {"HSE06": -6.04, "screened hybrid": -6.28, "r²SCAN+rVV10": -6.25, "r²SCAN+rVV10 with spin–orbit coupling": -6.25}, "above_the_valence_band_eV": {"HSE06": 1.4, "screened hybrid": 1.75, "r²SCAN+rVV10": 0.86, "r²SCAN+rVV10 with spin–orbit coupling": 0.86}, "below_the_conduction_band_eV": {"HSE06": 1.12, "screened hybrid": 1.84, "r²SCAN+rVV10": 1.09, "r²SCAN+rVV10 with spin–orbit coupling": 1.09}, "notes_on_the_results": {"caution": ["In HSE06 the charge 0 is never the lowest (negative U)."]}}, {"transition": "(0/-1)", "from_the_vacuum_eV": {"HSE06": -6.14, "screened hybrid": -6.18, "r²SCAN+rVV10": -6.11, "rev-vdW-DF2": -6.13, "r²SCAN+rVV10 with spin–orbit coupling": -6.11}, "above_the_valence_band_eV": {"HSE06": 1.3, "screened hybrid": 1.85, "r²SCAN+rVV10": 1.0, "rev-vdW-DF2": 0.82, "r²SCAN+rVV10 with spin–orbit coupling": 1.0}, "below_the_conduction_band_eV": {"HSE06": 1.22, "screened hybrid": 1.74, "r²SCAN+rVV10": 0.95, "rev-vdW-DF2": 0.67, "r²SCAN+rVV10 with spin–orbit coupling": 0.96}, "notes_on_the_results": {"caution": ["In HSE06 the charge 0 is never the lowest (negative U)."]}}, {"transition": "(+1/-1)", "from_the_vacuum_eV": {"HSE06": -6.09, "screened hybrid": -6.23, "r²SCAN+rVV10": -6.18, "r²SCAN+rVV10 with spin–orbit coupling": -6.18}, "above_the_valence_band_eV": {"HSE06": 1.35, "screened hybrid": 1.8, "r²SCAN+rVV10": 0.93, "r²SCAN+rVV10 with spin–orbit coupling": 0.93}, "below_the_conduction_band_eV": {"HSE06": 1.17, "screened hybrid": 1.79, "r²SCAN+rVV10": 1.02, "r²SCAN+rVV10 with spin–orbit coupling": 1.03}}], "agreement_of_the_methods": "HSE06, r²SCAN+rVV10 and rev-vdW-DF2 agree on the sign of the formation energy from the elements, and span 0.22 eV, or 10% of the largest. HSE06, screened hybrid and r²SCAN+rVV10 agree on its charge at mid-gap, though a level lies close to there. From the vacuum, the 3 functionals' (+2/+1) levels span 0.05 eV, or 2% of HSE06's gap. From the vacuum, the 3 functionals' (+1/0) levels span 0.24 eV, or 10% of HSE06's gap. From the vacuum, the 4 functionals' (0/-1) levels span 0.07 eV, or 3% of HSE06's gap. From the vacuum, the 3 functionals' (+1/-1) levels span 0.14 eV, or 6% of HSE06's gap.", "states": [{"charge": 2, "method": "HSE06", "net_spin_μB": 1, "structure": "One As lies 0.81 Å outwards and 0.82 Å sideways from a site of S, with 1 S at 2.26 Å and 1 Sn at 2.74 Å. From it, that site's other neighbours are 2 Sn at 3.28 and 4.05 Å. Of the host's atoms, these have drawn apart: S–Sn from 2.56 to 3.66 Å. The sheet bends by 0.3 Å across the cell.", "largest_moments_μB": ["As 0.70", "S 0.07"], "Bader_charges_e": ["As +0.23"], "one_electron_levels_in_the_gap_eV": {"HSE06": ["0.06: up, filled, 56% on S, 35% on As, 9% on Sn", "0.34: up, filled, 54% on S, 36% on As, 9% on Sn", "0.31: down, filled, 58% on S, 29% on As, 13% on Sn", "2.04: down, empty, 50% on As, 34% on S, 16% on Sn"], "r²SCAN+rVV10 with spin–orbit coupling": ["0.02: filled", "0.20: filled", "0.28: filled", "1.40: empty"]}, "charge_correction_eV": 2.43, "nearest_atoms": ["As 0.00 0.00 2.23", "S -2.17 0.25 1.64", "Sn 0.71 -1.80 0.29", "Sn 2.80 1.47 -0.30", "Sn -1.20 1.46 -0.44", "S -1.15 -3.05 1.65", "S 2.48 -0.75 -1.30", "S 2.52 3.40 1.26", "S -1.05 -0.82 -1.42", "S -1.08 3.42 1.17", "S 4.35 0.42 1.42", "S 0.78 2.37 -1.63", "S 2.62 -2.84 1.63"]}, {"charge": 1, "method": "HSE06", "net_spin_μB": 0, "structure": "One As lies 0.42 Å outwards and 1.12 Å sideways from a site of S, with 1 S at 2.28 Å and 2 Sn at 2.59 and 2.78 Å. From it, that site's other neighbours are 1 Sn at 4.06 Å. Of the host's atoms, these have drawn apart: S–Sn from 2.56 to 3.13 Å and S–Sn from 2.56 to 3.14 Å. The sheet bends by 0.2 Å across the cell.", "Bader_charges_e": ["As +0.08"], "one_electron_levels_in_the_gap_eV": {"HSE06": ["0.33: filled, 61% on S, 27% on As, 12% on Sn", "0.53: filled, 63% on S, 23% on As, 15% on Sn"], "r²SCAN+rVV10 with spin–orbit coupling": ["0.27 (×2): filled", "0.46 (×2): filled"]}, "charge_correction_eV": 0.61, "nearest_atoms": ["As -0.56 0.00 1.83", "S -2.82 -0.32 1.75", "Sn 0.35 -2.15 0.32", "Sn -1.11 1.07 -0.47", "Sn 2.61 1.20 -0.40", "S 2.20 -1.04 -1.27", "S -1.22 3.27 1.23", "S -1.41 -3.45 1.62", "S 2.34 3.08 1.21", "S 4.16 0.14 1.37", "S 2.35 -3.13 1.62", "S -1.35 -1.24 -1.50", "Sn -3.09 -2.23 0.10", "S 0.66 2.18 -1.77"], "next_states_found": [{"higher_by_eV": {"HSE06": 0.88}, "net_spin_μB": 2, "structure": "One As lies 0.15 Å outwards and 0.10 Å sideways from a site of S, with 3 Sn at 2.68, 2.71 and 3.03 Å."}]}, {"charge": 0, "method": "HSE06", "net_spin_μB": 1, "structure": "One As lies 0.05 Å outwards from a site of S, with 3 Sn at 2.65 (×2) and 2.66 Å.", "largest_moments_μB": ["As 0.61", "S 0.12", "S 0.09", "S 0.08"], "Bader_charges_e": ["As -0.38"], "one_electron_levels_in_the_gap_eV": {"HSE06": ["0.29 (×2): up, filled, 66% on S, 23% on As, 10% on Sn", "0.44 (×2): down, filled, 62% on S, 27% on As, 12% on Sn", "1.54: down, empty, 50% on As, 38% on S, 12% on Sn"], "r²SCAN+rVV10 with spin–orbit coupling": ["0.11: filled", "0.25: filled", "0.33: filled", "0.38: filled", "0.44: filled", "1.03: empty"]}, "nearest_atoms": ["As 0.00 0.00 1.58", "Sn -0.01 -2.20 0.12", "Sn -1.92 1.08 0.12", "Sn 1.92 1.09 0.11", "S 0.00 2.10 -1.32", "S 1.84 -1.06 -1.34", "S -1.85 -1.07 -1.34", "S -1.87 3.24 1.53", "S 1.87 3.24 1.53", "S 1.88 -3.25 1.53", "S -1.89 -3.25 1.53", "S 3.75 -0.01 1.53", "S -3.76 -0.02 1.53"], "next_states_found": [{"higher_by_eV": {"HSE06": 0.01}, "net_spin_μB": 1, "structure": "One As lies 0.33 Å outwards from a site of S, with 3 Sn at 2.66 (×2) and 3.03 Å."}, {"higher_by_eV": {"HSE06": 0.06}, "net_spin_μB": 1, "structure": "One As lies 0.30 Å outwards from a site of S, with 3 Sn at 2.64 and 2.79 (×2) Å."}]}, {"charge": -1, "method": "HSE06", "net_spin_μB": 0, "structure": "One As lies 0.26 Å outwards from a site of S, with 3 Sn at 2.64 Å.", "Bader_charges_e": ["As -0.48"], "one_electron_levels_in_the_gap_eV": {"HSE06": ["0.08: filled, 92% on S, 8% on Sn", "0.49: filled, 44% on As, 44% on S, 12% on Sn", "0.59 (×2): filled, 60% on S, 26% on As, 13% on Sn"], "r²SCAN+rVV10 with spin–orbit coupling": ["0.08 (×2): filled", "0.43 (×2): filled", "0.56 (×4): filled"]}, "charge_correction_eV": 0.6, "nearest_atoms": ["As 0.00 0.00 1.79", "Sn -1.79 1.03 0.16", "Sn 1.78 1.03 0.15", "Sn 0.00 -2.06 0.14", "S 0.00 2.15 -1.38", "S -1.86 -1.07 -1.39", "S 1.86 -1.07 -1.39", "S -1.90 -3.23 1.54", "S 1.90 -3.23 1.53", "S 1.85 3.26 1.55", "S -1.85 3.26 1.55", "S 3.74 -0.03 1.54", "S -3.75 -0.03 1.54"]}], "lowest_neutral_shapes_of_the_search": [{"method": "r²SCAN+rVV10, roughly, in the small cell", "above_the_lowest_eV": 0.0, "net_spin_μB": 1, "structure": "One As lies 0.29 Å outwards from a site of S, with 3 Sn at 2.66 (×2) and 2.97 Å."}, {"method": "r²SCAN+rVV10, roughly, in the small cell", "above_the_lowest_eV": 0.05, "net_spin_μB": 1, "structure": "One As lies on a site of S, with 3 Sn at 2.64 (×2) and 2.68 Å."}, {"method": "r²SCAN+rVV10, roughly, in the small cell", "above_the_lowest_eV": 0.77, "net_spin_μB": 1, "structure": "One As lies 0.37 Å outwards and 0.78 Å sideways from a site of S, with 1 S at 2.39 Å and 2 Sn at 2.63 and 2.69 Å. From it, that site's other neighbours are 1 Sn at 3.72 Å. Of the host's atoms, these have drawn apart: S–Sn from 2.57 to 3.03 Å. The sheet bends by 0.1 Å across the cell."}], "run_times": ["r²SCAN+rVV10 single point in our DFT code (36 atoms): 12 s on 4 vCPUs (AMD EPYC).", "r²SCAN+rVV10 rough relaxations of the search, up to eight in turn, in our DFT code, 15 runs (36 atoms): 52 to 976 s each on 4 vCPUs (AMD EPYC, Intel Xeon).", "relaxations with a learned potential, and not DFT (36 atoms): 14 s on one shared H100.", "relaxations with the learned potential PET-MAD, and not DFT (36 atoms): 77 s on 16 vCPUs (AMD EPYC).", "r²SCAN+rVV10 single point in our DFT code, 6 runs (108 atoms): 27 to 89 s each on 16 vCPUs (AMD EPYC, Intel Xeon).", "r²SCAN+rVV10 relaxation in our DFT code, 9 runs (108 atoms): 76 to 297 s each on 16 vCPUs (AMD EPYC, Intel Xeon).", "HSE06 single point in our DFT code (108 atoms): 14 s on one H100.", "HSE06 relaxation in our DFT code, 12 runs (108 atoms): 10 to 31 s each on one H200.", "HSE06 search for a lower electronic state in our DFT code, 5 runs (108 atoms): 667 to 1,525 s each on 16 vCPUs (AMD EPYC, Intel Xeon).", "r²SCAN+rVV10 search for a lower electronic state in our DFT code, 5 runs (108 atoms): 84 to 218 s each on 16 vCPUs (AMD EPYC, Intel Xeon).", "screened hybrid single point in our DFT code (108 atoms): 26 s on one H200.", "screened hybrid single point with a search for a lower electronic state in our DFT code, 4 runs (108 atoms): 31 to 76 s each on one H200.", "rev-vdW-DF2 single point in our DFT code (108 atoms): 23 s on 16 vCPUs (AMD EPYC).", "rev-vdW-DF2 relaxation with a search for a lower electronic state in our DFT code, 4 runs (108 atoms): 50 to 202 s each on 16 vCPUs (AMD EPYC, Intel Xeon).", "r²SCAN+rVV10 spin–orbit single point in our DFT code (108 atoms): 13 s on one H200.", "r²SCAN+rVV10 spin–orbit single point with a search for a lower electronic state in our DFT code, 4 runs (108 atoms): 10 to 23 s each on one H200."]}